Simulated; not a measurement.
{"formula": "C14H18Cl2N6O6Pd", "space_group": "P-1", "property": "electric field gradients and quadrupole couplings", "method": {"name": "r²SCAN+rVV10", "program": "dft", "known_error": "In our tests on 74 crystals, 83 quadrupole couplings of various elements lay typically 10% from the measured ones, and within 25% four times in five, though small ones can be far off."}, "notes": ["The gradients are for atoms at rest. Vzz is the tensor's principal value of largest size. A coupling is the size of eQVzz/h, for the isotope's tabulated quadrupole moment Q (Stone, IAEA, INDC(NDS)-0833, 2021). A site's number counts its element's sites in the structure's order.", "Our tests had no ²H, and no ¹⁴N in a molecule. Where water or a CH₃, NH₃ or NH₄ group turns, a measured coupling is an average, and can be far smaller.", "The remaining notes are on the crystal's structure and ground state.", "In a crystal of molecules, the gap in r²SCAN+rVV10 was typically 35 to 45% narrower than by G₀W₀ in our tests."], "caution": "Some of these results are doubtful; see the notes after them.", "structure": {"cell": {"a": 7.319, "b": 8.07, "c": 8.921, "alpha": 75.43, "beta": 76.16, "gamma": 70.9}, "sites": [["Pd", "1a", 0, 0, 0], ["C", "2i", 0.0673, 0.4239, 0.311], ["C", "2i", 0.0835, 0.1407, 0.6515], ["C", "2i", 0.2069, 0.7741, 0.4253], ["C", "2i", 0.2281, 0.8374, 0.2664], ["C", "2i", 0.2952, 0.1203, 0.6395], ["C", "2i", 0.3613, 0.526, 0.8499], ["C", "2i", 0.4145, 0.9499, 0.7138], ["O", "2i", 0.0784, 0.2375, 0.3737], ["O", "2i", 0.3642, 0.2418, 0.5634], ["O", "2i", 0.4555, 0.6654, 0.818], ["N", "2i", 0.0122, 0.7867, 0.4727], ["N", "2i", 0.0486, 0.8912, 0.2212], ["N", "2i", 0.3362, 0.8208, 0.7528], ["H", "2i", 0.0842, 0.4937, 0.6669], ["H", "2i", 0.118, 0.4284, 0.1856], ["H", "2i", 0.1643, 0.4628, 0.3625], ["H", "2i", 0.2067, 0.5766, 0.8987], ["H", "2i", 0.3089, 0.7292, 0.5061], ["H", "2i", 0.3585, 0.8501, 0.183], ["H", "2i", 0.3776, 0.4779, 0.7421], ["H", "2i", 0.4371, 0.4194, 0.9347], ["H", "2i", 0.4369, 0.0647, 0.2725], ["Cl", "2i", 0.188, 0.1881, 0.981]], "relaxed_in": "r²SCAN+rVV10", "starting_structure": "a measured one from the Crystallography Open Database"}, "values": {"sites": {"Pd": {"Vzz_1e21_V_per_m2": null}, "C1": {"Vzz_1e21_V_per_m2": 5.31, "asymmetry": 0.06}, "C2": {"Vzz_1e21_V_per_m2": 1.6, "asymmetry": 0.58}, "C3": {"Vzz_1e21_V_per_m2": -2.63, "asymmetry": 0.44}, "C4": {"Vzz_1e21_V_per_m2": -2.17, "asymmetry": 0.04}, "C5": {"Vzz_1e21_V_per_m2": 3.91, "asymmetry": 0.3}, "C6": {"Vzz_1e21_V_per_m2": 4.96, "asymmetry": 0.1}, "C7": {"Vzz_1e21_V_per_m2": 2.13, "asymmetry": 0.34}, "O1": {"Vzz_1e21_V_per_m2": 25.7, "asymmetry": 0.99, "isotope": "17O", "quadrupole_coupling_size_MHz": 15.9, "highest_NQR_line_MHz": 4.22}, "O2": {"Vzz_1e21_V_per_m2": -17.9, "asymmetry": 0.19, "isotope": "17O", "quadrupole_coupling_size_MHz": 11.1, "highest_NQR_line_MHz": 3.31}, "O3": {"Vzz_1e21_V_per_m2": 19.1, "asymmetry": 0.72, "isotope": "17O", "quadrupole_coupling_size_MHz": 11.9, "highest_NQR_line_MHz": 3.29}, "N1": {"Vzz_1e21_V_per_m2": 8.21, "asymmetry": 1.0, "isotope": "14N", "quadrupole_coupling_size_MHz": 4.06, "highest_NQR_line_MHz": 4.06}, "N2": {"Vzz_1e21_V_per_m2": 3.21, "asymmetry": 0.94, "isotope": "14N", "quadrupole_coupling_size_MHz": 1.59, "highest_NQR_line_MHz": 1.56}, "N3": {"Vzz_1e21_V_per_m2": -12.9, "asymmetry": 0.25, "isotope": "14N", "quadrupole_coupling_size_MHz": 6.36, "highest_NQR_line_MHz": 5.16}, "H1": {"Vzz_1e21_V_per_m2": 2.69, "asymmetry": 0.11, "isotope": "2H", "quadrupole_coupling_size_MHz": 0.186, "highest_NQR_line_MHz": 0.144}, "H2": {"Vzz_1e21_V_per_m2": 2.76, "asymmetry": 0.09, "isotope": "2H", "quadrupole_coupling_size_MHz": 0.191, "highest_NQR_line_MHz": 0.147}, "H3": {"Vzz_1e21_V_per_m2": 2.71, "asymmetry": 0.08, "isotope": "2H", "quadrupole_coupling_size_MHz": 0.187, "highest_NQR_line_MHz": 0.144}, "H4": {"Vzz_1e21_V_per_m2": 2.68, "asymmetry": 0.08, "isotope": "2H", "quadrupole_coupling_size_MHz": 0.185, "highest_NQR_line_MHz": 0.142}, "H5": {"Vzz_1e21_V_per_m2": 2.94, "asymmetry": 0.07, "isotope": "2H", "quadrupole_coupling_size_MHz": 0.203, "highest_NQR_line_MHz": 0.156}, "H6": {"Vzz_1e21_V_per_m2": 2.91, "asymmetry": 0.08, "isotope": "2H", "quadrupole_coupling_size_MHz": 0.201, "highest_NQR_line_MHz": 0.155}, "H7": {"Vzz_1e21_V_per_m2": 2.71, "asymmetry": 0.08, "isotope": "2H", "quadrupole_coupling_size_MHz": 0.187, "highest_NQR_line_MHz": 0.144}, "H8": {"Vzz_1e21_V_per_m2": 2.74, "asymmetry": 0.09, "isotope": "2H", "quadrupole_coupling_size_MHz": 0.19, "highest_NQR_line_MHz": 0.147}, "H9": {"Vzz_1e21_V_per_m2": 2.69, "asymmetry": 0.07, "isotope": "2H", "quadrupole_coupling_size_MHz": 0.186, "highest_NQR_line_MHz": 0.143}, "Cl": {"Vzz_1e21_V_per_m2": 18.4, "asymmetry": 0.12, "Vzz_axis": "towards a neighbouring Pd", "isotope": "35Cl", "quadrupole_coupling_size_MHz": 36.4, "highest_NQR_line_MHz": 18.2}}}, "ground_state": {"method": "r²SCAN+rVV10", "program": "dft", "energy_above_hull_meV_per_atom": 443, "magnetic_order": "none"}, "notes_on_the_results": {"notes": ["In 10²¹ V/m², Vzz comes out as −13.8 (asymmetry 0.16) at Pd. That isn't given as a value, since it's what is left of large parts that cancel, on which our codes have disagreed.", "By Löwdin's projections, Cl's p orbital along the axis of Vzz holds 1.64 electrons, and the two across it 1.95 each on average. These counts move charge from anions to cations, so they compare only between sites with like neighbours, and to about 0.03 electron. In our tests such counts followed large changes of a gradient, but not always those of about 10%.", "Where the asymmetry is near 1, Vzz's sign and axis say little.", "The remaining notes are on the crystal's structure and ground state.", "Its volume ends 7% smaller than in the measured structure from which it began. The calculation leaves out thermal and zero-point expansion."]}, "run_times": {"this_property": ["r²SCAN+rVV10 single point with electric field gradients (47 atoms, 100 k-points): 19 s on 16 vCPUs (AMD EPYC).", "r²SCAN+rVV10 single point (47 atoms, 100 k-points): 38 s on 16 vCPUs (AMD EPYC).", "Together these used 15 vCPU-minutes."]}}